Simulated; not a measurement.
{"formula": "C11H12O2", "space_group": "P-1", "property": "Bader charges", "method": {"name": "r²SCAN+rVV10, with Bader's analysis of the density", "program": "our DFT code", "known_error": "In our tests on over 100 crystals, our DFT code's and VASP's mean charges of an element differed by 0.01 e in the median, and by about 0.3 e at most, in perchlorates, where our DFT code's match a calculation with all the electrons."}, "notes": ["Sites are numbered by element in the order of the structure's list, and are given only where an element's atoms differ by 0.05 e or more.", "A Bader charge is not an oxidation state: in a salt it's usually smaller, and in an alloy it also counts how the atoms share the space.", "Our own script averages the atoms' charges, and gives any maximum of the density on a bond between two like atoms of a non-metal or metalloid to those atoms.", "The remaining notes are on the crystal's structure and ground state.", "In a crystal of molecules, the gap in r²SCAN+rVV10 was typically 35 to 45% narrower than by G₀W₀ in our tests."], "values": {"mean_charges_e": {"C": 0.14, "H": 0.08, "O": -1.24}, "charges_of_unlike_sites_e": {"C1": -0.01, "C2": -0.05, "C3": 0.03, "C4": -0.01, "C5": -0.04, "C6": -0.02, "C7": -0.03, "C8": 0.03, "C9": 0.02, "C10": 1.62, "C11": 0.03, "H1": 0.02, "H2": 0.03, "H3": 0.04, "H4": 0.08, "H5": 0.01, "H6": 0.02, "H7": -0.01, "H8": 0.0, "H9": 0.07, "H10": 0.03, "H11": 0.0, "H12": 0.65}, "mean_basin_volumes_Å3": {"C": 9.2, "H": 6.1, "O": 16.1}}, "structure": {"cell": {"a": 7.316, "b": 7.559, "c": 8.355, "alpha": 68.7, "beta": 81.99, "gamma": 76.14}, "sites": [["C", "2i", 0.0033, 0.2386, 0.2614], ["C", "2i", 0.0563, 0.9417, 0.1975], ["C", "2i", 0.0735, 0.4122, 0.2583], ["C", "2i", 0.1166, 0.108, 0.1864], ["C", "2i", 0.1136, 0.0995, 0.7183], ["C", "2i", 0.171, 0.8031, 0.6547], ["C", "2i", 0.2271, 0.9713, 0.6443], ["C", "2i", 0.2868, 0.3863, 0.2286], ["C", "2i", 0.3069, 0.1355, 0.0973], ["C", "2i", 0.3037, 0.67, 0.5792], ["C", "2i", 0.3522, 0.3313, 0.069], ["H", "2i", 0.0058, 0.542, 0.1568], ["H", "2i", 0.0282, 0.4399, 0.3787], ["H", "2i", 0.1465, 0.8431, 0.1379], ["H", "2i", 0.1576, 0.2297, 0.71], ["H", "2i", 0.282, 0.443, 0.9575], ["H", "2i", 0.3169, 0.1096, 0.9754], ["H", "2i", 0.3298, 0.5192, 0.2185], ["H", "2i", 0.3527, 0.2712, 0.3404], ["H", "2i", 0.3612, 0.9994, 0.5796], ["H", "2i", 0.4131, 0.0203, 0.1767], ["H", "2i", 0.5039, 0.3232, 0.0407], ["H", "2i", 0.4778, 0.3497, 0.5746], ["O", "2i", 0.3095, 0.4935, 0.6293], ["O", "2i", 0.4219, 0.7529, 0.4563]], "relaxed_in": "r²SCAN+rVV10", "starting_structure": "a measured one from the Crystallography Open Database"}, "ground_state": {"method": "r²SCAN+rVV10", "program": "our DFT code", "energy_above_hull_meV_per_atom": 117, "magnetic_order": "none"}, "notes_on_the_results": {"notes": ["The remaining notes are on the crystal's structure and ground state.", "Its volume ends 5% smaller than in the measured structure from which it began. The calculation leaves out thermal and zero-point expansion."]}, "run_times": {"this_property": ["Our DFT code, r²SCAN+rVV10 single point with Bader charges (50 atoms, 100 k-points): 28 s on 16 vCPUs (Intel Xeon)."]}}